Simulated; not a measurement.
{"formula": "SrZnOS", "space_group": "Cmc2_1", "property": "electric field gradients and quadrupole couplings", "method": {"name": "r²SCAN", "program": "dft", "known_error": "In our tests on 74 crystals, 83 quadrupole couplings of various elements lay typically 10% from the measured ones, and within 25% four times in five, though small ones can be far off."}, "notes": ["The gradients are for atoms at rest. Vzz is the tensor's principal value of largest size. A coupling is the size of eQVzz/h, for the isotope's tabulated quadrupole moment Q (Stone, IAEA, INDC(NDS)-0833, 2021).", "The remaining notes are on the crystal's structure and ground state.", "The gap in r²SCAN is typically 20 to 30% too narrow, by our tests."], "caution": "Some of these results are doubtful; see the notes after them.", "structure": {"cell": {"a": 3.917, "b": 13.339, "c": 5.969}, "sites": [["Sr", "4a", 0, 0.1511, 0], ["Zn", "4a", 0, 0.4325, 0.076], ["O", "4a", 0, 0.4454, 0.4052], ["S", "4a", 0, 0.1664, 0.4978]], "relaxed_in": "r²SCAN", "starting_structure": "a calculated one from the Open Quantum Materials Database"}, "values": {"sites": {"Sr": {"Vzz_1e21_V_per_m2": 7.16, "asymmetry": 0.6, "isotope": "87Sr", "quadrupole_coupling_size_MHz": 52.8, "highest_NQR_line_MHz": 8.54}, "Zn": {"Vzz_1e21_V_per_m2": -5.92, "asymmetry": 0.37, "Vzz_axis": "at 23° to its shortest bond (to O)", "isotope": "67Zn", "quadrupole_coupling_size_MHz": 17.5, "highest_NQR_line_MHz": 5.1}, "O": {"Vzz_1e21_V_per_m2": 6.69, "asymmetry": 0.62, "isotope": "17O", "quadrupole_coupling_size_MHz": 4.14, "highest_NQR_line_MHz": 1.17}, "S": {"Vzz_1e21_V_per_m2": 5.3, "asymmetry": 0.99, "isotope": "33S", "quadrupole_coupling_size_MHz": 8.9, "highest_NQR_line_MHz": 5.13}}}, "ground_state": {"method": "r²SCAN", "program": "dft", "energy_above_hull_meV_per_atom": 9, "magnetic_order": "none"}, "notes_on_the_results": {"notes": ["Where the asymmetry is near 1, Vzz's sign and axis say little.", "The remaining notes are on the crystal's structure and ground state.", "The crystal lies 9 meV per atom above another structure of this formula, one from OQMD in space group P6_3mc."]}, "run_times": {"this_property": ["r²SCAN single point with electric field gradients (8 atoms, 320 k-points): 19 s on 4 vCPUs (AMD EPYC)."]}}